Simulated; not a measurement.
{"formula": "Cu5Zn6", "space_group": "Immm", "property": "relaxed structure and formation energy", "method": {"name": "r²SCAN", "program": "dft", "known_error": "On alloys and other crystals with few anions or none in our tests, it missed measured formation enthalpies by 0.05 eV per atom and volumes by 1.5% on average. Its competing phases and elements may have used any of our builds. Put on one zero, their energies agreed within 0.13 meV per atom in nine of ten, but about one magnetic run in fifty ended in another state."}, "notes": ["The hull is built from a list of measured and predicted phases of these elements, in the same method. Most of those were relaxed by a learned potential and then loosely by DFT, which in a few left the potential's cell as it was.", "In our tests the cohesive energies of 22 transition metals missed by 0.4 eV per atom on average, and a compound carries its elements' errors in proportion.", "The states at the Fermi level are averaged over about 0.1 eV.", "A label such as Cu1 counts that element's sites, in the structure's order.", "The formation energy is relative to fcc Cu and hcp Zn.", "Our list of phases has no other structure of this formula, so none was compared."], "values": {"formation_energy_eV_per_atom": -0.079, "energy_above_hull_meV_per_atom": 37, "cohesive_energy_eV_per_atom": 2.65, "band_gap_eV": 0.0, "states_at_fermi_level_per_eV_per_atom": 0.29, "unenhanced_sommerfeld_coefficient_mJ_per_K2_per_mol_of_atoms": 0.68, "density_g_per_cm3": 8.23, "volume_Å3_per_atom": 13.02, "magnetic_order": "none", "dimensions_of_bonding": 3, "is_polar": false, "nearest_neighbours_Å": {"Cu–Zn": 2.45}, "neighbours": {"Cu1": "8 Zn (4 at 2.45 and 4 at 2.62 Å) and 4 Cu at 2.78 Å [cuboctahedron]", "Cu2": "8 Zn (4 at 2.46, 2 at 2.53 and 2 at 2.54 Å) and 2 Cu at 2.71 Å", "Cu3": "8 Zn (2 at 2.55, 2 at 2.56 and 4 at 2.60 Å) and 4 Cu (2 at 2.71 and 2 at 2.78 Å)", "Zn1": "6 Cu (2 at 2.54, 2 at 2.55 and 2 at 2.62 Å) and 5 Zn (1 at 2.69 and 4 at 2.71 Å)", "Zn2": "7 Cu at 2.45 to 2.60 Å and 3 Zn (2 at 2.71 and 1 at 2.76 Å)"}, "lowest_mixture_of_other_formulas": [{"formula": "Cu5Zn8", "space_group": "I-43m", "share_of_atoms": 0.809, "formation_energy_eV_per_atom": -0.126, "structure_is_from": "the Materials Project"}, {"formula": "Cu3Zn", "space_group": "Pm-3m", "share_of_atoms": 0.191, "formation_energy_eV_per_atom": -0.076, "structure_is_by_analogy": true}], "energy_above_that_mixture_meV_per_atom": 37}, "structure": {"cell": {"a": 4.019, "b": 6.042, "c": 11.8}, "sites": [["Cu", "2a", 0, 0, 0], ["Cu", "4i", 0, 0, 0.3174], ["Cu", "4j", 0.5, 0, 0.1631], ["Zn", "4h", 0, 0.2223, 0.5], ["Zn", "8l", 0, 0.2714, 0.1544]], "relaxed_in": "r²SCAN", "before_relaxation": {"source": "a calculated one from the Alexandria database", "space_group": "Immm", "cell": {"a": 4.071, "b": 6.58, "c": 11.159}, "sites": [["Cu", "2a", 0, 0, 0], ["Cu", "4i", 0, 0, 0.3028], ["Cu", "4j", 0.5, 0, 0.1494], ["Zn", "4h", 0, 0.2047, 0.5], ["Zn", "8l", 0, 0.2858, 0.1531]]}}, "notes_on_the_results": {"notes": ["DFT reaches this structure both by itself and after a learned potential has taken the relaxation's first steps. No distortion of lower symmetry was looked for, except any that an order of spins or orbitals brings, so the crystal may be unstable against one.", "The relaxed crystal is itself among the listed phases, one from Alexandria.", "No lower state came from starting with parallel spins."]}, "run_times": {"relaxation_and_ground_state": ["The learned potential PET-MAD, first guess at the structure, which DFT may not use (11 atoms): 13 s on 4 vCPUs (AMD EPYC).", "r²SCAN single point, 6 runs (11 atoms): from 11 s (64 k-points, spin-polarised) to 26 s (648 k-points) on 4 vCPUs (AMD EPYC), summing to 96 s.", "r²SCAN relaxation, 3 runs (11 atoms): from 11 s (300 k-points, 5 steps) to 18 s (300 k-points, 10 steps) on 16 vCPUs (AMD EPYC), summing to 45 s.", "r²SCAN relaxation (11 atoms, 120 k-points, 5 steps): 15 s on 4 vCPUs (AMD EPYC).", "r²SCAN single point with band energies (11 atoms, 320 k-points, bands at 249 k-points): 15 s on 16 vCPUs (AMD EPYC).", "Together these used 24 vCPU-minutes."]}}